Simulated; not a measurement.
{"formula": "AcBeZrN3", "space_group": "P2_1/m", "property": "band gap", "method": {"name": "HSE06, without phonons or spin–orbit coupling, but for the values that name the coupling", "program": "dft", "known_error": "In our tests on 150 semiconductors to which it gave 1 to 4 eV, HSE06 missed the measured gap by 0.3 eV on average, and was up to about 1 eV too narrow in ionic ones."}, "notes": ["The change that spin–orbit coupling makes to the gap is from HSE06 made self-consistent with it.", "Coordinates of k are in the reciprocal axes of the conventional cell."], "structure": {"cell": {"a": 7.081, "b": 3.336, "c": 7.248, "beta": 106.39}, "sites": [["Be", "2e", 0.1052, 0.25, 0.0749], ["Ac", "2e", 0.7362, 0.25, 0.1997], ["Zr", "2e", 0.6656, 0.25, 0.6659], ["N", "2e", 0.337, 0.25, 0.547], ["N", "2e", 0.3547, 0.25, 0.1304], ["N", "2e", 0.9718, 0.25, 0.8408]], "relaxed_in": "r²SCAN", "starting_structure": "a calculated one from the Alexandria database"}, "values": {"band_gap_eV": 1.27, "gap_type": "indirect", "valence_top_at": "zone-boundary point k = (0, 0, 0.5)", "conduction_bottom_at": "Γ", "least_direct_gap_eV": 1.35, "least_direct_gap_at": "Γ", "band_gap_with_spin_orbit_eV": 1.25, "gap_type_with_spin_orbit": "direct, or nearly so", "least_direct_gap_with_spin_orbit_eV": 1.25}, "ground_state": {"method": "r²SCAN", "program": "dft", "energy_above_hull_meV_per_atom": 0, "band_gap_eV": 0.79, "band_gap_with_spin_orbit_eV": 0.8, "magnetic_order": "none"}, "run_times": {"this_property": ["HSE06 single point with band energies (12 atoms, 80 k-points, bands at 3 k-points): 51 s on 16 vCPUs (Intel Xeon).", "HSE06 single point (12 atoms, 30 k-points): 16 s on 16 vCPUs (Intel Xeon).", "HSE06+SOC single point (12 atoms, 30 k-points): 53 min on 16 vCPUs (Intel Xeon).", "Together these used 14 vCPU-hours."]}}